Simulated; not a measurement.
{"formula": "TaRu7", "space_group": "P-6m2", "property": "a calculation that gave no result", "of": {"calculation": "the Boltzmann equation for a metal", "settings": {"spin-orbit": true, "functional": "PBEsol"}}, "method": {"name": "An attempt at harmonic phonons and their coupling to the electrons by linear response in PBEsol, with spin–orbit coupling, and then at the Boltzmann equation", "program": "dft"}, "structure": {"cell": {"a": 5.467, "c": 4.331}, "sites": [["Ta", "1a", 0, 0, 0], ["Ru", "1d", "1/3", "2/3", 0.5], ["Ru", "3j", 0.4965, 0.5035, 0], ["Ru", "3k", 0.8284, 0.1716, 0.5]], "relaxed_in": "r²SCAN", "starting_structure": "an ordered model of a disordered alloy, made by putting other elements into a structure from the Materials Project or the Crystallography Open Database and relaxing it with the learned potential PET-OMat"}, "ground_state": {"method": "r²SCAN", "program": "dft", "energy_above_hull_meV_per_atom": 39, "magnetic_order": "none"}, "notes_on_the_results": {"notes": ["It was stopped before it finished."]}, "run_times": {"this_calculation": ["PBEsol single point, 2 runs (8 atoms): 5 s (150 k-points) and 15 s (972 k-points) on 4 vCPUs (AMD EPYC).", "PBEsol relaxation (8 atoms, 441 k-points, 6 steps): 13 s on 4 vCPUs (AMD EPYC).", "PBEsol+SOC DFPT electron–phonon coupling with its ground state, Boltzmann resistivity and Eliashberg equations, unfinished (8 atoms, 9×9×9 k-mesh, 3×3×3 q-mesh): 20 h on 60 vCPUs (Intel Xeon).", "Together these used 1200 vCPU-hours."]}}